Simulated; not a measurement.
{"formula": "Ti4Co3Ni", "space_group": "R-3m", "property": "Bader charges", "method": {"name": "r²SCAN, with Bader's analysis of the density", "program": "our DFT code", "known_error": "In our tests on over 100 crystals, our DFT code's and VASP's mean charges of an element differed by 0.01 e in the median, and by about 0.3 e at most, in perchlorates, where our DFT code's match a calculation with all the electrons."}, "notes": ["A Bader charge is not an oxidation state: in a salt it's usually smaller, and in an alloy it also counts how the atoms share the space.", "Our own script averages the atoms' charges, and gives any maximum of the density on a bond between two like atoms of a non-metal or metalloid to those atoms.", "Electrons between the atoms, as in an electride, count as an atom's unless the density has a maximum there.", "The remaining notes are on the crystal's structure and ground state.", "r²SCAN puts the magnetic metals Cr, Fe and Co too low in energy beside many of their compounds, so one that has been made can seem unstable, most of all where that element is among its competing phases.", "r²SCAN can give a metal moments that are too large, or that the real one lacks, and can choose the wrong order."], "structure": {"cell": {"a": 4.233, "c": 20.719}, "sites": [["Ti", "6c", 0, 0, 0.1247], ["Ti", "6c", 0, 0, 0.375], ["Co", "3a", 0, 0, 0], ["Co", "6c", 0, 0, 0.2494], ["Ni", "3b", 0, 0, 0.5]], "relaxed_in": "r²SCAN", "starting_structure": "a calculated one from the Alexandria database"}, "values": {"mean_charges_e": {"Ti": 1.31, "Co": -1.31, "Ni": -1.33}, "mean_basin_volumes_Å3": {"Ti": 10.0, "Co": 16.9, "Ni": 16.5}}, "ground_state": {"method": "r²SCAN", "program": "our DFT code", "energy_above_hull_meV_per_atom": 25, "magnetic_order": "ferrimagnetic"}, "run_times": {"this_property": ["Our DFT code, r²SCAN single point with Bader charges (8 atoms, 864 k-points, spin-polarised): 1.7 min on 4 vCPUs (AMD EPYC)."]}}